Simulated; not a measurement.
{"formula": "Cs4LiNp3O12", "space_group": "I4/mmm", "property": "electric field gradients and quadrupole couplings", "method": {"name": "r²SCAN+U (U = 1 eV on Np)", "program": "dft", "known_error": "In our tests on 74 crystals, none a known magnet or with a U, 83 quadrupole couplings lay typically 10% from the measured ones, but small ones can be far off, and in four salts with nearly degenerate d orbitals Fe's Mössbauer splittings were mostly 1.6 to 3 times too large."}, "notes": ["The gradients are for atoms at rest. Vzz is the tensor's principal value of largest size. A coupling is the size of eQVzz/h, for the isotope's tabulated quadrupole moment Q (Stone, IAEA, INDC(NDS)-0833, 2021). A site's number counts its element's sites in the structure's order.", "Spin–orbit coupling is left out, which can move the gradients at and beside Np. In our tests it moved some heavy elements' by next to nothing, and Bi's in Bi₂Se₃ by over half.", "The gradients are those of the magnetic state, whose order, uneven filling of the orbitals or slight distortion can give a site a gradient or an asymmetry that the structure's symmetry forbids. Where it makes a site's atoms differ, the largest is given. An NQR line leaves out the hyperfine field of that order, which would split it.", "The remaining notes are on the crystal's structure and ground state.", "The ground state's moments on neptunium are the spins alone, without the orbital moments that spin–orbit coupling brings. The real moments on neptunium, and their order, may be quite different, or they may vanish.", "With spin–orbit coupling a gap in r²SCAN+U is usually too narrow, so it needn't be nearer the real one than the gap without.", "r²SCAN+U can choose the wrong magnetic order, or give one to a crystal that really has none.", "With a U, an order of the f orbitals can distort a crystal far more than it really does."], "caution": "The crystal's structure or ground state is in some doubt; see the notes after the results.", "structure": {"cell": {"a": 8.831, "c": 8.781}, "sites": [["Cs", "8f", 0.25, 0.25, 0.25], ["Li", "2a", 0, 0, 0], ["Np", "2b", 0, 0, 0.5], ["Np", "4c", 0, 0.5, 0], ["O", "4d", 0, 0.5, 0.25], ["O", "4e", 0, 0, 0.287], ["O", "8i", 0.2895, 0, 0], ["O", "8j", 0.2591, 0.5, 0]], "relaxed_in": "r²SCAN+U (U = 1 eV on Np)", "starting_structure": "a calculated one from the Alexandria database"}, "values": {"sites": {"Cs": {"Vzz_1e21_V_per_m2": 6.16, "asymmetry": 0.16, "isotope": "133Cs", "quadrupole_coupling_size_MHz": 0.511, "highest_NQR_line_MHz": 0.109}, "Li": {"Vzz_1e21_V_per_m2": 0.0}, "Np1": {"Vzz_1e21_V_per_m2": null}, "Np2": {"Vzz_1e21_V_per_m2": null}, "O1": {"Vzz_1e21_V_per_m2": 4.3, "asymmetry": 0.0, "isotope": "17O", "quadrupole_coupling_size_MHz": 2.66, "highest_NQR_line_MHz": 0.798}, "O2": {"Vzz_1e21_V_per_m2": 5.05, "asymmetry": 0.0, "isotope": "17O", "quadrupole_coupling_size_MHz": 3.13, "highest_NQR_line_MHz": 0.938}, "O3": {"Vzz_1e21_V_per_m2": 4.28, "asymmetry": 0.16, "isotope": "17O", "quadrupole_coupling_size_MHz": 2.65, "highest_NQR_line_MHz": 0.792}, "O4": {"Vzz_1e21_V_per_m2": 4.64, "asymmetry": 0.05, "isotope": "17O", "quadrupole_coupling_size_MHz": 2.87, "highest_NQR_line_MHz": 0.861}}}, "ground_state": {"method": "r²SCAN+U", "program": "dft", "energy_above_hull_meV_per_atom": 53, "magnetic_order": "antiferromagnetic"}, "notes_on_the_results": {"notes": ["In 10²¹ V/m², Vzz comes out as +79.7 (asymmetry 0.00) at Np1 and +59.0 (asymmetry 0.36) at Np2. That isn't given as a value, since the f shell may be partly filled, and this calculation can't be relied on for which of its orbitals are filled.", "At Li, Vzz is under 0.005 in size, and is counted as zero.", "The remaining notes are on the crystal's structure and ground state.", "The crystal's relaxation began in space group Im-3m with 20 atoms in the primitive cell, and didn't keep that symmetry.", "The electrons with a U may settle in several states, and this is the lowest that a search found in this cell."]}, "run_times": {"this_property": ["r²SCAN+U single point with electric field gradients (20 atoms, 5×5×5 k-mesh, spin-polarised): 39 s on 16 vCPUs (Intel Xeon)."]}}